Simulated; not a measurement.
{"formula": "K2PuF7", "space_group": "C2/c", "property": "refractive index and optical absorption", "method": {"name": "r²SCAN by independent particles, moved to HSE06's gap, without excitons, local fields, phonons or spin–orbit coupling", "program": "dft", "known_error": "We have no test on magnets, and in our tests on 54 other crystals with direct gaps over 1.2 eV, it missed the refractive index measured below the gap by 3% on average."}, "notes": ["Spin–orbit coupling, which is left out, splits a partly filled f shell, and may change the gap and this spectrum markedly.", "The onsets share the error of HSE06's gap. We have no test on such magnets, and in our tests on four magnetic dioxides of actinides HSE06 missed the measured gap by 0.3 eV on average.", "Coordinates of k are in the reciprocal axes of the conventional cell.", "The remaining notes are on the crystal's structure and ground state.", "A partly filled 5f shell has several states in r²SCAN, and a calculation can end in one that is up to 0.1 eV per atom above the lowest, with another gap and another ranking of the magnetic orders.", "r²SCAN puts the filled 5f levels of plutonium too high and the empty ones too low, so the real gap may be much wider than r²SCAN's, as it was by 1.5 to 2 eV in our tests of three dioxides.", "With spin–orbit coupling a gap in r²SCAN is usually too narrow, so it needn't be nearer the real one than the gap without.", "r²SCAN can choose the wrong magnetic order, or give one to a crystal that really has none."], "caution": "Some of these results are doubtful; see the notes after them.", "structure": {"cell": {"a": 13.678, "b": 6.65, "c": 8.054, "beta": 125.6}, "sites": [["K", "8f", 0.1768, 0.0134, 0.2462], ["Pu", "4e", 0, 0.5337, 0.25], ["F", "4e", 0, 0.8565, 0.25], ["F", "8f", 0.0779, 0.3682, 0.0686], ["F", "8f", 0.1132, 0.2824, 0.4326], ["F", "8f", 0.1778, 0.3827, 0.8583]], "relaxed_in": "r²SCAN", "starting_structure": "a calculated one from the Alexandria database"}, "values": {"refractive_index_at_long_wavelengths": 1.65, "electronic_permittivity": 2.72, "refractive_index_at_589_nm": 1.69, "refractive_index_at_589_nm_by_polarisation": {"at 12° from c": 1.64, "along b": 1.7, "at 48° from a": 1.74}, "birefringence_at_long_wavelengths": 0.083, "birefringence_at_589_nm": 0.097, "abbe_number": 18, "onset_of_direct_absorption_at_1_per_μm_eV": 3.25, "onset_above_band_gap_eV": 0.04, "onset_of_direct_absorption_at_10_per_μm_eV": 4.07, "direct_absorption_at_589_nm_per_μm": 0, "efficiency_of_an_ideal_solar_cell_0.5_μm_thick_by_direct_absorption_percent": 2.2}, "ground_state": {"method": "r²SCAN", "program": "dft", "energy_above_hull_meV_per_atom": 0, "magnetic_order": "ferromagnetic", "kind_of_order_is_decided_in_this_method": false}, "notes_on_the_results": {"notes": ["Every transition is moved up by 1.81 eV, which makes the least direct gap 3.22 eV, as in HSE06. That is also its band gap, to within 0.02 eV.", "The transition across r²SCAN's least direct gap, at a point near k = (0.67, 0, −0.33), is forbidden or nearly so: its Kane energy 2|p|²/m is under 0.01 eV. No transition at that point up to 3.0 eV higher has a mean Kane energy of 1 eV.", "The polarisations' onsets lie close together: their spread, from where one reaches 1 per μm to where all do, is 0.08 eV.", "Up to 10 eV, the mean ε₂, smoothed by 0.1 eV, has peaks of 0.29 at 3.4 eV, 1.6 at 4.5 eV, 1.8 at 5.6 eV and 2.0 at 6.7 eV.", "The shift exceeds the gap that it corrects, so the strength of the absorption near the edge is uncertain. Where that absorption is strong, the index is uncertain too, even at long wavelengths. In a magnet one shift for all transitions is crude, and those within an ion's own shell, which colour many such crystals, are missing. With Pu, spin–orbit coupling could lower the edge by anything from almost nothing to about 1.2 eV, and no value from this spectrum is corrected for that. If p, d or f levels of Pu form a band edge, spin–orbit coupling mixes them, which can brighten a weak or forbidden transition, though not one that parity forbids. r²SCAN misplaces the f levels of Pu, so the transitions from or to them are unreliable.", "The remaining notes are on the crystal's structure and ground state.", "The ground state's moments on plutonium are the spins alone, without the orbital moments that spin–orbit coupling brings. The real moments on plutonium, and their order, may be quite different, or they may vanish.", "The magnetic order is undecided, since the lowest states are too close to rank with confidence."]}, "run_times": {"this_property": ["HSE06 single point with band energies, 2 runs (20 atoms, 30 k-points, bands at 7 k-points, spin-polarised): 6.8 to 7.3 min each on 16 vCPUs (Intel Xeon).", "PBEsol+U single point, 2 runs (20 atoms, 16 k-points, spin-polarised): 36 to 84 s each on 4 vCPUs (Intel Xeon).", "PBEsol+U search for the lowest filling of the orbitals (20 atoms, 16 k-points, spin-polarised, light settings): 3.3 min on 4 vCPUs (Intel Xeon).", "r²SCAN single point with independent-particle optics, 2 runs (20 atoms, 144 k-points, spin-polarised): 44 s (1 k-point for the optics, 51 empty bands) and 15 min (87 empty bands, k·p interpolation between the k-points) on 16 vCPUs.", "Together these used 8.3 vCPU-hours."]}}